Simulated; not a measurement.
{"formula": "K2NaTlF6", "space_group": "Fm-3m", "property": "electric field gradients and quadrupole couplings", "method": {"name": "r²SCAN", "program": "dft", "known_error": "In our tests on 74 crystals, 83 quadrupole couplings of various elements lay typically 10% from the measured ones, and within 25% four times in five, though small ones can be far off."}, "notes": ["The gradients are for atoms at rest. Vzz is the tensor's principal value of largest size.", "Spin–orbit coupling is left out, which can move the gradients at and beside Tl. In our tests it moved some heavy elements' by next to nothing, and Bi's in Bi₂Se₃ by over half.", "The remaining notes are on the crystal's structure and ground state.", "A real form can lie above another if it is made at high pressure or temperature. DFT can also misrank two forms, as r²SCAN puts rutile above anatase, and hcp Co above bcc.", "The gap of a halide in r²SCAN is typically 25 to 35% too narrow, by our tests."], "values": {"sites": {"K": {"Vzz_1e21_V_per_m2": 0.0}, "Na": {"Vzz_1e21_V_per_m2": 0.0}, "Tl": {"Vzz_1e21_V_per_m2": 0.0}, "F": {"Vzz_1e21_V_per_m2": 8.26, "asymmetry": 0.0, "Vzz_axis": "along ⟨100⟩ (along its bonds to Na and Tl)"}}}, "structure": {"cell": {"a": 8.694}, "sites": [["K", "8c", 0.25, 0.25, 0.25], ["Na", "4a", 0, 0, 0], ["Tl", "4b", 0.5, 0.5, 0.5], ["F", "24e", 0.2525, 0, 0]], "relaxed_in": "r²SCAN", "starting_structure": "a calculated one from the Materials Project"}, "ground_state": {"method": "r²SCAN", "program": "dft", "energy_above_hull_meV_per_atom": 21, "magnetic_order": "none"}, "notes_on_the_results": {"notes": ["Among the atoms of F, Vzz lies along 3 different directions.", "By Löwdin's projections, F's p orbital along the axis of Vzz holds 1.81 electrons, and the two across it 1.95 each on average. These counts move charge from anions to cations, so they compare only between sites with like neighbours, and to about 0.03 electron. In our tests an imbalance of under 0.2 electron followed the gradient poorly.", "The remaining notes are on the crystal's structure and ground state.", "Another structure of this formula, one from Alexandria in space group P2_1/c, lies 21 meV per atom below the crystal."]}, "run_times": {"this_property": ["r²SCAN single point with electric field gradients (10 atoms, 6×6×6 k-mesh): 6 s on 4 vCPUs (AMD EPYC).", "r²SCAN single point (10 atoms, 6×6×6 k-mesh): 6 s on 4 vCPUs (AMD EPYC).", "Together these used 48 vCPU-seconds."]}}